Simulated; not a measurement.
{"formula": "C10H21Br2N3", "space_group": "P2_1", "property": "relaxed structure and formation energy", "method": {"name": "r²SCAN+rVV10", "program": "dft", "known_error": "On molecular and organic crystals with hydrogen in our tests, none with a Hubbard U, it put 14 formation energies 0.1 eV per atom below their measured enthalpies, and made volumes 5% too small, on average. Its competing phases and elements may have used any of our builds. Put on one zero, their energies agreed within 0.13 meV per atom in nine of ten, but about one magnetic run in fifty ended in another state."}, "notes": ["The hull is built from a list of measured and predicted phases of these elements, in the same method. Most of those were relaxed by a learned potential and then loosely by DFT, which in a few left the potential's cell as it was.", "The formation energy leaves out zero-point energy, which matters with so much hydrogen, and in our tests those of compounds rich in N–H bonds lay 0.06 to 0.19 eV per atom below their measured enthalpies.", "The cohesive energy is relative to free atoms, and not to free molecules.", "An organic compound can lie far above the hull and still keep, since its bonds change only over high barriers.", "The groups are judged by their atoms' distances, and leave out bonds to metals.", "A label such as C1 counts that element's sites, in the structure's order.", "The formation energy is relative to graphite, H₂ molecules, N₂ molecules and solid Br₂.", "Our list of phases has no other structure of this formula, so none was compared.", "In a crystal of molecules, the gap in r²SCAN+rVV10 was typically 35 to 45% narrower than by G₀W₀ in our tests."], "values": {"formation_energy_eV_per_atom": -0.207, "energy_above_hull_meV_per_atom": 123, "cohesive_energy_eV_per_atom": 4.19, "band_gap_eV": 4.29, "gap_is_direct": true, "least_direct_gap_eV": 4.29, "density_g_per_cm3": 1.64, "volume_Å3_per_atom": 9.66, "magnetic_order": "none", "covalent_groups_of_non_metals_per_formula_unit": {"C10H21N3": 1}, "dimensions_of_bonding": 0, "is_polar": true, "nearest_neighbours_Å": {"H–N": 1.05, "C–H": 1.08, "C–N": 1.33, "C–C": 1.36, "H–Br": 2.2}, "neighbours": {"C1": "3 C at 1.52 Å and 1 N at 1.52 Å", "C2 and C4": "1 H at 1.08 Å, 1 C at 1.36 Å and 1 N at 1.37 to 1.38 Å (C–C–N 107°)", "C3 and C7": "2 H at 1.09 Å (108° apart), 1 N at 1.46 to 1.49 Å and 1 C at 1.51 Å (N–C–C 113 to 114°)", "C5, C6 and C9": "3 H at 1.09 Å and 1 C at 1.52 Å", "C8": "1 H at 1.08 Å and 2 N at 1.33 Å (N–C–N 108°)", "C10": "3 H at 1.09 Å and 1 N at 1.46 Å", "H1, H2, H3, H4, H7, H8, H9, H10, H11, H12, H13, H14, H15, H16, H17, H18, H19, H20 and H21": "1 C at 1.08 to 1.09 Å", "H5 and H6": "1 N at 1.05 Å, facing 1 Br at 2.20 Å (N–H···Br 172 to 176°)", "N1 and N3": "3 C at 1.33 to 1.46 Å", "N2": "2 H at 1.05 Å (105° apart) and 2 C at 1.49 and 1.52 Å (C–N–C 115°)", "Br1 and Br2": "1 H at 2.20 Å"}, "lowest_mixture_of_other_formulas": [{"formula": "CH4", "space_group": "I-43m", "share_of_atoms": 0.347, "formation_energy_eV_per_atom": -0.258, "structure_is_from": "the Materials Project"}, {"formula": "NH4Br", "space_group": "P-43m", "share_of_atoms": 0.333, "formation_energy_eV_per_atom": -0.6, "structure_is_from": "the Materials Project"}, {"formula": "C", "share_of_atoms": 0.208}, {"formula": "NH3", "space_group": "P2_13", "share_of_atoms": 0.111, "formation_energy_eV_per_atom": -0.365, "structure_is_from": "the Materials Project"}], "energy_above_that_mixture_meV_per_atom": 123}, "structure": {"cell": {"a": 5.843, "b": 10.949, "c": 10.898, "beta": 93.66}, "sites": [["C", "2a", 0.0262, 0, 0.391], ["C", "2a", 0.0299, 0.4597, 0.1739], ["C", "2a", 0.1075, 0.794, 0.1081], ["C", "2a", 0.1124, 0.9391, 0.9277], ["C", "2a", 0.1648, 0.112, 0.3597], ["C", "2a", 0.1545, 0.917, 0.4841], ["C", "2a", 0.1714, 0.8839, 0.2096], ["C", "2a", 0.1881, 0.3181, 0.0633], ["C", "2a", 0.203, 0.5384, 0.5618], ["C", "2a", 0.4106, 0.3757, 0.2561], ["H", "2a", 0.0135, 0.5224, 0.249], ["H", "2a", 0.0173, 0.2275, 0.863], ["H", "2a", 0.0658, 0.1688, 0.2928], ["H", "2a", 0.0511, 0.8368, 0.5035], ["H", "2a", 0.1322, 0.3533, 0.7064], ["H", "2a", 0.1337, 0.4831, 0.7862], ["H", "2a", 0.1734, 0.5879, 0.4753], ["H", "2a", 0.1894, 0.969, 0.5686], ["H", "2a", 0.2033, 0.1639, 0.444], ["H", "2a", 0.2614, 0.7443, 0.0855], ["H", "2a", 0.2644, 0.9618, 0.1753], ["H", "2a", 0.2747, 0.9802, 0.9579], ["H", "2a", 0.2863, 0.8359, 0.2759], ["H", "2a", 0.2958, 0.5984, 0.6277], ["H", "2a", 0.31, 0.4589, 0.5458], ["H", "2a", 0.306, 0.2491, 0.0346], ["H", "2a", 0.3272, 0.0883, 0.3217], ["H", "2a", 0.3188, 0.8857, 0.4536], ["H", "2a", 0.3501, 0.3528, 0.3458], ["H", "2a", 0.4749, 0.8043, 0.773], ["H", "2a", 0.4973, 0.4641, 0.2613], ["N", "2a", 0.0097, 0.8508, 0.9953], ["N", "2a", 0.03, 0.4284, 0.7267], ["N", "2a", 0.2148, 0.383, 0.1668], ["Br", "2a", 0.3485, 0.19, 0.6907], ["Br", "2a", 0.3718, 0.5903, 0.9084]], "relaxed_in": "r²SCAN+rVV10", "before_relaxation": {"source": "a measured one from the Crystallography Open Database", "space_group": "P2_1", "cell": {"a": 5.916, "b": 11.026, "c": 11.08, "beta": 94.61}, "sites": [["C", "2a", 0.0251, 0, 0.3852], ["C", "2a", 0.0292, 0.4602, 0.169], ["C", "2a", 0.1061, 0.7933, 0.1083], ["C", "2a", 0.1106, 0.9388, 0.9306], ["C", "2a", 0.1549, 0.1128, 0.3546], ["C", "2a", 0.1601, 0.9192, 0.4776], ["C", "2a", 0.1714, 0.8811, 0.209], ["C", "2a", 0.1879, 0.3209, 0.0618], ["C", "2a", 0.2036, 0.5329, 0.5682], ["C", "2a", 0.4111, 0.3803, 0.2526], ["H", "2a", 0.0047, 0.5163, 0.2317], ["H", "2a", 0.0056, 0.235, 0.8635], ["H", "2a", 0.0637, 0.1606, 0.2941], ["H", "2a", 0.0763, 0.8439, 0.4885], ["H", "2a", 0.118, 0.3663, 0.716], ["H", "2a", 0.119, 0.4723, 0.787], ["H", "2a", 0.1785, 0.5753, 0.4906], ["H", "2a", 0.1827, 0.962, 0.5552], ["H", "2a", 0.1873, 0.1615, 0.428], ["H", "2a", 0.2422, 0.7468, 0.0898], ["H", "2a", 0.2523, 0.9507, 0.1759], ["H", "2a", 0.2524, 0.9769, 0.9513], ["H", "2a", 0.2769, 0.8405, 0.2701], ["H", "2a", 0.2879, 0.5857, 0.627], ["H", "2a", 0.2909, 0.4587, 0.5572], ["H", "2a", 0.2922, 0.2629, 0.0356], ["H", "2a", 0.2977, 0.0894, 0.322], ["H", "2a", 0.3079, 0.9001, 0.4481], ["H", "2a", 0.3601, 0.3617, 0.3325], ["H", "2a", 0.4846, 0.8169, 0.7705], ["H", "2a", 0.489, 0.4588, 0.2554], ["N", "2a", 0.0089, 0.8512, 0.9969], ["N", "2a", 0.0285, 0.427, 0.7309], ["N", "2a", 0.2141, 0.3854, 0.1631], ["Br", "2a", 0.339, 0.1906, 0.6902], ["Br", "2a", 0.3753, 0.5903, 0.9102]]}}, "measured": ["Measured at 150 K: a = 5.916 Å, b = 11.026 Å, c = 11.080 Å and β = 94.61° (Liddle and Arnold, Organometallics, 2005; COD 4060521). The relaxed volume is 3.4% smaller. In the measured cell, the relaxed fractional coordinates put every atom but H within 0.10 Å of its measured place, and every H within 0.25 Å. A measured place of H is often rough, above all where it was found with X-rays, which hardly see H and put it too near the atom that it is bonded to."], "notes_on_the_results": {"notes": ["DFT reaches this structure both by itself and after a learned potential has taken the relaxation's first steps. No distortion of lower symmetry was looked for, except any that an order of spins or orbitals brings, so the crystal may be unstable against one.", "The strongest bonds, judged by their lengths, form separate C₁₀H₂₁N₃ groups and single Br atoms, and the shortest contact between those is H–Br at 2.20 Å. Between atoms other than H it is N–Br at 3.24 Å.", "No moments survive from a start with parallel spins.", "The band gap is direct, at the zone-boundary point k = (0.5, 0, −0.5). The valence bands are as high at the zone-boundary point k = (0.5, 0, 0), to within 0.01 eV. Here k is in the reciprocal axes of the conventional cell."]}, "run_times": {"relaxation_and_ground_state": ["The learned potential PET-MAD, first guess at the structure, which DFT may not use (72 atoms): 56 s on 4 vCPUs (AMD EPYC).", "r²SCAN+rVV10 single point, 2 runs (72 atoms, 12 k-points, spin-polarised): 13 to 24 s each on 16 vCPUs (AMD EPYC).", "r²SCAN+rVV10 relaxation, 4 runs (72 atoms): from 19 s (12 k-points, 6 steps) to 45 s (12 k-points, 13 steps) on 16 vCPUs, summing to 2.1 min.", "r²SCAN+rVV10 single point with band energies, 3 runs (72 atoms, 16 k-points): from 24 s (bands at 20 k-points) to 41 s (bands at 65 k-points) on 16 vCPUs (AMD EPYC), summing to 91 s.", "Together these used 71 vCPU-minutes."]}}